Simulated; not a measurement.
{"formula": "Mg6PdZn5", "space_group": "P2/m", "property": "Bader charges", "method": {"name": "r²SCAN, with Bader's analysis of the density", "program": "our DFT code", "known_error": "In our tests on over 100 crystals, our DFT code's and VASP's mean charges of an element differed by 0.01 e in the median, and by about 0.3 e at most, in perchlorates, where our DFT code's match a calculation with all the electrons."}, "notes": ["Sites are numbered by element in the order of the structure's list, and are given only where an element's atoms differ by 0.05 e or more.", "A Bader charge is not an oxidation state: in a salt it's usually smaller, and in an alloy it also counts how the atoms share the space.", "Our own script averages the atoms' charges, and gives any maximum of the density on a bond between two like atoms of a non-metal or metalloid to those atoms.", "Electrons between the atoms, as in an electride, count as an atom's unless the density has a maximum there."], "structure": {"cell": {"a": 4.665, "b": 6.307, "c": 7.329, "beta": 109.16}, "sites": [["Mg", "2i", 0, 0.2458, 0], ["Mg", "4o", 0.3757, 0.2459, 0.6728], ["Pd", "1d", 0.5, 0, 0], ["Zn", "1e", 0.5, 0.5, 0], ["Zn", "2m", 0.1153, 0, 0.3334], ["Zn", "2n", 0.1236, 0.5, 0.3417]], "relaxed_in": "r²SCAN", "starting_structure": "a calculated one from the Alexandria database"}, "values": {"mean_charges_e": {"Mg": 1.55, "Pd": -2.22, "Zn": -1.41}, "charges_of_unlike_sites_e": {"Zn1": -1.39, "Zn2": -1.38, "Zn3": -1.46}, "mean_basin_volumes_Å3": {"Mg": 6.2, "Pd": 31.6, "Zn": 27.0}}, "ground_state": {"method": "r²SCAN", "program": "our DFT code", "energy_above_hull_meV_per_atom": 52, "magnetic_order": "none"}, "run_times": {"this_property": ["Our DFT code, r²SCAN single point with Bader charges (12 atoms, 440 k-points): 18 s on 16 vCPUs (AMD EPYC)."]}}